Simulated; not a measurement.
{"formula": "C9H4FeN2O4", "space_group": "P2_1/c", "property": "surface energy and band edges", "of": {"face": "(1 0 -3)", "termination": "O (out of ON), with H at 0.95 Å, C (out of FeC2ON) at 1.19 Å, half a plane of C4O2H2 at 1.59 Å, FeCON (out of FeC2ON) at 2.05 Å, C2OH at 2.37 Å, ON at 2.56 Å, C6H2 at 2.87 Å, N (out of ON) at 3.18 Å and C2OH at 3.36 Å beneath it as cut"}, "method": {"name": "r²SCAN+rVV10 on a slab, with HSE06 for the band edges that are marked so", "program": "dft", "known_error": "Magnets with a gap are untested, and on ten faces of other crystals ionisation energies were on average 0.8 eV too low in r²SCAN and 0.4 eV off in HSE06, and up to 1.7 and 1.1 too low."}, "notes": ["The slab was started in the crystal's magnetic order, and no other was tried at the face.", "The band edges are the crystal's own, and leave out the face's states in the gap.", "Layers, chains or molecules can stay where the learned potential left them, with forces under the limit, so the outer atoms' moves are unsure.", "The moments are sizes, for each element's outermost atoms, however deep those lie. Each is within a sphere whose radius is about 0.4 of its atom's shortest bond, so a change in that bond at the face changes the value by that alone.", "The cut isn't flat, but goes round some atoms.", "The slab's atoms weren't shaken in DFT, so any distortion that orders the orbitals at the face may have been missed. In our tests with a U on six faces whose ions have a choice of orbitals, shaking lowered two surface energies, by 12 and 23%.", "The slab is bare and stoichiometric. A learned potential (PET-OMat) chose its cut and starting positions, from which r²SCAN+rVV10 relaxed it, with its middle held. A reconstruction may have been missed.", "The remaining notes are on the crystal's structure and ground state.", "Without a U, the gap in r²SCAN+rVV10 of a compound with moments on an open d shell can be several times too narrow.", "r²SCAN+rVV10 can choose the wrong magnetic order, or give one to a crystal that really has none."], "values": {"surface_energy_J_per_m2": 0.33, "ionisation_energy_eV": 4.76, "electron_affinity_eV": 3.67, "ionisation_energy_hse06_eV": 6.26, "electron_affinity_hse06_eV": 3.1, "gap_at_face_eV": 0.91, "filled_surface_states_above_valence_top_eV": 0.18, "tensile_surface_stress_averaged_over_directions_N_per_m": 0.1, "outer_atoms_move_out_from_slab_middle_A": {"O": -0.06}, "moment_within_spheres_of_topmost_atoms_μB": {"Fe": 3.3}, "their_moment_within_spheres_in_the_crystal_μB": {"Fe": 3.32}}, "structure": {"cell": {"a": 9.969, "b": 5.958, "c": 15.382, "beta": 121.98}, "sites": [["Fe", "4e", 0.0743, 0.2196, 0.3287], ["C", "4e", 0.1359, 0.5979, 0.4716], ["C", "4e", 0.1861, 0.0605, 0.7029], ["C", "4e", 0.2514, 0.6292, 0.8068], ["C", "4e", 0.3486, 0.0054, 0.79], ["C", "4e", 0.354, 0.0898, 0.0413], ["C", "4e", 0.378, 0.6984, 0.3444], ["C", "4e", 0.3839, 0.61, 0.5979], ["C", "4e", 0.4684, 0.1605, 0.8169], ["C", "4e", 0.4732, 0.2472, 0.0711], ["O", "4e", 0.0729, 0.0651, 0.7228], ["O", "4e", 0.1414, 0.6308, 0.713], ["O", "4e", 0.1618, 0.1034, 0.6175], ["O", "4e", 0.261, 0.0138, 0.3706], ["N", "4e", 0.1965, 0.0915, 0.9618], ["N", "4e", 0.2429, 0.7237, 0.5507], ["H", "4e", 0.0145, 0.6501, 0.4228], ["H", "4e", 0.2194, 0.6257, 0.0726], ["H", "4e", 0.4458, 0.1848, 0.2741], ["H", "4e", 0.45, 0.0951, 0.5309]], "relaxed_in": "r²SCAN+rVV10", "starting_structure": "a measured one from the Crystallography Open Database", "slab": {"atoms": 240, "thickness_A": 15.4, "surface_cell": {"a": 5.96, "b": 25.37, "gamma": 90.0}}}, "ground_state": {"method": "r²SCAN+rVV10", "program": "dft", "energy_above_hull_meV_per_atom": 190, "magnetic_order": "antiferromagnetic"}, "notes_on_the_results": {"notes": ["The cut breaks 1.3 Fe–N (2.07 Å) bonds per nm², besides 2.6 H···O (1.76 Å) hydrogen bonds, for the two new faces together."]}, "run_times": {"this_property": ["The learned potential PET-OMat, first guess at the structure, which DFT may not use (80 atoms): 28 s on 4 vCPUs (Intel Xeon).", "The learned potential PET-OMat, screening and relaxations of candidate slabs, 5 runs: from 11 s (at most 96 atoms) to 12 min (at most 200 atoms, 6 faces) on 16 vCPUs, summing to 29 min.", "r²SCAN+rVV10 relaxation in a fixed cell, 6 runs (spin-polarised, cell with vacuum): from 2.6 min (80 atoms, 6 k-points, 8 steps) to 22 min (240 atoms, 4 k-points, 8 steps) on 16 vCPUs, summing to 59 min.", "r²SCAN+rVV10 single point, 12 runs (spin-polarised): from 69 s (80 atoms, 6 k-points, cell with vacuum) to 19 min (240 atoms, 10 k-points, cell with vacuum) on 16 vCPUs, summing to 70 min.", "r²SCAN+rVV10 single point with band energies, 4 runs (spin-polarised): from 45 s (80 atoms, 12 k-points, bands at 1 k-point) to 33 min (240 atoms, 10 k-points, bands at 14 k-points, cell with vacuum) on 16 vCPUs (Intel Xeon), summing to 67 min.", "HSE06 single point with band energies (80 atoms, 12 k-points, bands at 1 k-point, spin-polarised): 2.0 min on 32 vCPUs (AMD EPYC).", "HSE06 single point, 2 runs (spin-polarised, cell with vacuum): 4.3 min (80 atoms, 6 k-points) and 13 min (160 atoms, 3 k-points) on 16 vCPUs.", "HSE06 single point (160 atoms, 3 k-points, spin-polarised, cell with vacuum): 18 min on 32 vCPUs (Intel Xeon).", "Together these used 76 vCPU-hours.", "These runs were for 3 cuts of its faces together."]}}